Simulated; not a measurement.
{"formula": "Hf3Ti2Bi4", "space_group": "C2/m", "property": "Bader charges", "method": {"name": "r²SCAN, with Bader's analysis of the density", "program": "our DFT code", "known_error": "In our tests on over 100 crystals, our DFT code's and VASP's mean charges of an element differed by 0.01 e in the median, and by about 0.3 e at most, in perchlorates, where our DFT code's match a calculation with all the electrons."}, "notes": ["Sites are numbered by element in the order of the structure's list, and are given only where an element's atoms differ by 0.05 e or more.", "A Bader charge is not an oxidation state: in a salt it's usually smaller, and in an alloy it also counts how the atoms share the space.", "Our own script averages the atoms' charges, and gives any maximum of the density on a bond between two like atoms of a non-metal or metalloid to those atoms.", "Electrons between the atoms, as in an electride, count as an atom's unless the density has a maximum there.", "The values leave out spin–orbit coupling.", "The remaining notes are on the crystal's structure and ground state.", "r²SCAN can give a metal moments that are too large, or that the real one lacks, and can choose the wrong order."], "values": {"mean_charges_e": {"Hf": 1.13, "Ti": 0.74, "Bi": -1.21}, "charges_of_unlike_sites_e": {"Hf1": 1.2, "Hf2": 1.09}, "mean_basin_volumes_Å3": {"Hf": 18.3, "Ti": 14.9, "Bi": 31.1}}, "structure": {"cell": {"a": 14.459, "b": 3.907, "c": 9.501, "beta": 128.79}, "sites": [["Hf", "2a", 0, 0, 0], ["Hf", "4i", 0.3545, 0, 0.3242], ["Ti", "4i", 0.3029, 0, 0.6335], ["Bi", "4i", 0.0396, 0, 0.3573], ["Bi", "4i", 0.3309, 0, 0.9619]], "relaxed_in": "r²SCAN", "starting_structure": "a calculated one from the Alexandria database"}, "ground_state": {"method": "r²SCAN", "program": "our DFT code", "energy_above_hull_meV_per_atom": 86, "magnetic_order": "antiferromagnetic"}, "run_times": {"this_property": ["Our DFT code, r²SCAN single point with Bader charges (18 atoms, 216 k-points, spin-polarised): 2.0 min on 16 vCPUs (Intel Xeon)."]}}